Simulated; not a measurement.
{"formula": "C6H11O5N", "space_group": "P1", "property": "spin–orbit splittings at the band edges", "method": {"name": "r²SCAN with spin–orbit coupling", "program": "dft", "known_error": "In our tests on 11 semiconductors with no atom heavier than tellurium, r²SCAN's split-off energies were typically 5% under the measured ones (in Carrier and Wei, arXiv:cond-mat/0403409), while its gaps are usually too narrow, and its spin splittings have had only one test against measurement (Sakano et al., arXiv:1205.3005)."}, "notes": ["The bands, and so the gap, were made self-consistent with spin–orbit coupling, with no atom moved.", "Coordinates of k are in the reciprocal axes of the conventional cell.", "The remaining notes are on the crystal's structure and ground state.", "In a crystal of molecules, the gap in r²SCAN+rVV10 was typically 35 to 45% narrower than by G₀W₀ in our tests."], "structure": {"cell": {"a": 5.387, "b": 5.767, "c": 6.48, "alpha": 103.04, "beta": 104.6, "gamma": 103.73}, "sites": [["C", "1a", 0, 0, 0], ["C", "1a", 0.0159, 0.7896, 0.1052], ["C", "1a", 0.0889, 0.9239, 0.3574], ["C", "1a", 0.2344, 0.201, 0.3931], ["C", "1a", 0.5213, 0.2959, 0.5507], ["C", "1a", 0.7272, 0.0466, 0.9826], ["H", "1a", 0.0265, 0.9624, 0.8353], ["H", "1a", 0.1137, 0.3127, 0.451], ["H", "1a", 0.1988, 0.3868, 0.1423], ["H", "1a", 0.2226, 0.8413, 0.4537], ["H", "1a", 0.3107, 0.7489, 0.9755], ["H", "1a", 0.4104, 0.2189, 0.1358], ["H", "1a", 0.5149, 0.2795, 0.7146], ["H", "1a", 0.5901, 0.6603, 0.6689], ["H", "1a", 0.6389, 0.1808, 0.4925], ["H", "1a", 0.7812, 0.7469, 0.4334], ["H", "1a", 0.8206, 0.6445, 0.0468], ["O", "1a", 0.2135, 0.6768, 0.0677], ["O", "1a", 0.5215, 0.8699, 0.847], ["O", "1a", 0.6507, 0.5468, 0.5672], ["O", "1a", 0.7238, 0.2475, 0.1015], ["O", "1a", 0.8572, 0.9141, 0.4224], ["N", "1a", 0.2261, 0.2204, 0.1629]], "relaxed_in": "r²SCAN+rVV10", "starting_structure": "a measured one from the Crystallography Open Database"}, "values": {"r²SCAN_gap_without_the_coupling_eV": 5.32, "r²SCAN_gap_with_the_coupling_eV": 5.32, "valence_top_at": "zone-boundary point k = (0.5, 0, −0.5)", "conduction_bottom_at": "zone-boundary point k = (0, 0.5, 0)", "valence_spin_splitting_meV": 0, "valence_spin_splitting_coefficient_α_eV_Å": "under 0.05", "conduction_spin_splitting_meV": 0, "conduction_spin_splitting_coefficient_α_eV_Å": "under 0.05"}, "ground_state": {"method": "r²SCAN+rVV10", "program": "dft", "energy_above_hull_meV_per_atom": 180, "magnetic_order": "none"}, "notes_on_the_results": {"notes": ["Without the coupling, neither edge is a threefold level that lies clear of the other bands, so no split-off energy is given.", "Spins at the valence edge: the band's two branches lie within 1 meV of each other. Near the zone-boundary point k = (0.5, 0, −0.5) they have no splitting that is linear in k, or one with a coefficient under 0.05 eV Å.", "Spins at the conduction edge: the band's two branches lie within 1 meV of each other. Near the zone-boundary point k = (0, 0.5, 0) they have no splitting that is linear in k, or one with a coefficient under 0.05 eV Å."]}, "run_times": {"this_property": ["r²SCAN single point (23 atoms, 60 k-points): 12 s on 4 vCPUs (AMD EPYC).", "r²SCAN single point (23 atoms, 245 k-points): 7 s on 16 vCPUs (AMD EPYC).", "r²SCAN single point with band energies, 3 runs (23 atoms, 60 k-points): from 7 s (bands at 15 k-points) to 21 s (bands at 204 k-points) on 16 vCPUs (AMD EPYC), summing to 37 s.", "r²SCAN+SOC single point with band energies (23 atoms, 60 k-points, with a search for the band edges over many further k-points): 29 s on 16 vCPUs (Intel Xeon).", "Together these used 20 vCPU-minutes."]}}